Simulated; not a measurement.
{"material": "Pt(111) on CaO(110) (rock salt structure)", "family": "metal films on oxides and halides", "design": {"metal": "Pt(111)", "substrate": "CaO(110)"}, "interface": "Pt(111) on CaO(110) (rock salt structure)", "metal_structure": "fcc", "model": "A clean film on a clean face, at 0 K. It is strained to a common cell with at least six of its atoms to a layer, and never to a smaller one or a multiple of that, even where the two lattices match, so it usually meets the face at many different sites. The work of adhesion is the work to part them, or twice the metal's surface energy if that is less. The contact angle follows from it by the Young–Dupré equation.", "method": "r²SCAN+rVV10 with PAW at 450 eV, in the DFT code. The learned potential PET-MAD searched for the face's reconstruction and the film's placing, and DFT relaxed the lowest that it found, with the ceramic's lower half held and the film's outer layers rigid. There is no dipole correction. Each material's crystal and surface energy, and an insulator's band edges, were calculated once beforehand, and aren't among this design's timed runs.", "check_against_measurements": {"summary": "The work of adhesion was compared with published wetting, mostly read at second hand (Harding 1970, Ogino 1973, Li 1992, Gladkikh 2015, and others). Nearly all is of liquid drops, whose works were divided by 0.78, the median ratio of the liquids' measured tensions to the calculated surface energies. On 46 pairs, changes were 0.73 J/m² off, against 0.84 for predicting none, but changes of substrate alone were no better than predicting none, and Fe, Co and Ni on silica came out about 1 J/m² too low. So the least change is supported only for a change of metal. A single contact angle, fitted to all pairs, does better, at 0.60. Pairs that reacted in the laboratory were left out, though some are allowed here, such as Ti on MgO. The angle was not scored, and the height and the barrier are unchecked. Three pairs that were found later, on Y₂O₃ and BaTiO₃, were missed by 0.4 to 0.6 J/m², and leave those figures nearly as they are. Only 16 of the listed crystals were compared, so the rest are unchecked, as are films of Sb, Bi and compounds.", "properties": {"work of adhesion": {"bar": "missed, with an error in a change of 0.73 J/m² where at most 0.45 was allowed, and 73% of signs right where 80% were needed", "least_change_taken_as_resolved": "0.8 J/m²"}}, "failed": {"a work of adhesion's change between two substrates": "an error in a change of 0.68 J/m², against a bar of 0.45 and 0.60 for predicting no change"}}, "work_of_adhesion_J_per_m2": 1.61, "work_to_part_J_per_m2": 1.61, "work_to_part_before_sides_relax_J_per_m2": 2.03, "work_to_part_by_PET_MAD_J_per_m2": 1.26, "given_back_as_sides_relax_J_per_m2": {"film": 0.3, "ceramic": 0.12}, "contact_angle_degrees": 103, "metal_surface_energy_J_per_m2": 2.1, "ceramic_surface_energy_mean_of_both_faces_J_per_m2": 1.89, "first_layer_above_highest_ceramic_atom_angstrom": 2.33, "first_layer_to_nearest_ceramic_atom": {"Pt–Ca": {"least_angstrom": 2.7, "mean_angstrom": 2.97, "film_atoms": 12, "film_atoms_near_the_least": 8, "near_means_within_angstrom": 0.35}, "Pt–O": {"least_angstrom": 2.15, "mean_angstrom": 2.92, "film_atoms": 12, "film_atoms_near_the_least": 4, "near_means_within_angstrom": 0.35}}, "in_the_top_angstrom_of_a_cell_of_the_bare_face": "1 Ca and 1 O", "area_angstrom2": 80.8, "film_principal_strains": [0.0146, -0.0059], "angle_as_laid_between_film_shortest_in_plane_bond_and_face_shortest_repeat_degrees": 25.2, "k_mesh": [3, 3, 1], "electron_barrier_with_HSE06_edges_eV": 2.82, "ceramic_HSE06_gap_on_its_mesh_eV": 5.31, "barrier_range_over_the_middle_atoms_eV": 0.64, "barrier_definition": "The bulk's HSE06 conduction edge, lined up on the electrostatic potential at the slab's middle atoms, less the slab's r²SCAN+rVV10 Fermi level. The range is the span of those atoms' line-ups. That span is between single sites of a thin, relaxed slab, and isn't the mean's error. In 173 test designs the innermost atoms alone moved the mean by at most about 0.25 eV.", "bulk_HSE06_and_r2SCAN_edges_seconds_on_16_CPUs": 8, "structure_relaxed_by_PET_MAD": {"cell_angstrom": [[-6.76, 4.78, 0.0], [-3.38, -9.559, 0.0], [0.0, 0.0, 26.94]], "elements": ["Ca", "Ca", "Ca", "Ca", "Ca", "O", "O", "O", "O", "O", "Ca", "Ca", "Ca", "Ca", "Ca", "O", "O", "O", "O", "O", "Ca", "Ca", "Ca", "Ca", "Ca", "O", "O", "O", "O", "O", "Ca", "Ca", "Ca", "Ca", "Ca", "O", "O", "O", "O", "O", "Ca", "Ca", "Ca", "Ca", "Ca", "O", "O", "O", "O", "O", "Pt", "Pt", "Pt", "Pt", "Pt", "Pt", "Pt", "Pt", "Pt", "Pt", "Pt", "Pt", "Pt", "Pt", "Pt", "Pt", "Pt", "Pt", "Pt", "Pt", "Pt", "Pt", "Pt", "Pt", "Pt", "Pt", "Pt", "Pt", "Pt", "Pt", "Pt", "Pt", "Pt", "Pt", "Pt", "Pt", "Pt", "Pt", "Pt", "Pt", "Pt", "Pt", "Pt", "Pt", "Pt", "Pt", "Pt", "Pt"], "positions_angstrom": [[-5.073, -2.389, 5.5], [-5.073, 2.391, 5.5], [-1.693, -2.389, 5.5], [-5.073, -7.169, 5.5], [-8.452, -2.389, 5.5], [-5.069, -4.781, 5.531], [-5.069, -0.001, 5.531], [-8.449, -0.001, 5.531], [-1.689, -0.001, 5.531], [-8.449, -4.781, 5.531], [-6.759, -4.781, 7.042], [-6.759, -0.002, 7.042], [-3.379, -4.781, 7.042], [-3.379, -0.002, 7.042], [-6.759, 4.778, 7.042], [-6.76, -2.39, 7.043], [-6.76, 2.39, 7.043], [-3.38, -2.39, 7.043], [-3.38, 2.39, 7.043], [-3.38, -7.17, 7.043], [-5.07, -2.39, 8.796], [-5.07, 2.39, 8.796], [-1.69, -2.39, 8.796], [-5.07, -7.17, 8.796], [-8.45, -2.39, 8.796], [-5.07, -4.78, 8.796], [-5.07, 0.0, 8.796], [-1.69, -4.78, 8.796], [-1.69, 0.0, 8.796], [-8.45, -4.78, 8.796], [-6.762, -4.775, 10.447], [-6.753, 0.0, 10.519], [-3.384, -4.797, 10.565], [-3.373, 0.021, 10.568], [-10.134, -4.781, 10.442], [-6.723, -2.37, 10.469], [-6.798, 2.373, 10.468], [-3.383, -2.388, 10.551], [-3.358, 2.358, 10.465], [-3.405, -7.131, 10.461], [-5.084, -2.377, 12.14], [-5.058, 2.533, 12.072], [-1.681, -2.407, 12.132], [-5.069, -7.16, 12.103], [-8.469, -2.528, 12.064], [-5.216, -4.789, 12.188], [-5.095, 0.125, 12.178], [-8.404, -0.127, 12.162], [-1.527, 0.013, 12.179], [-8.45, -4.777, 11.847], [-8.831, -9.053, 14.257], [-10.992, -7.301, 14.75], [-11.411, -10.003, 14.234], [-11.616, -12.968, 14.729], [-8.537, -6.104, 14.738], [-13.367, -5.792, 14.667], [-13.599, -8.497, 14.662], [-13.824, -11.366, 14.64], [-10.943, -4.575, 14.187], [-9.16, -11.745, 14.798], [-16.026, -9.735, 14.228], [-13.121, -2.977, 14.665], [-7.921, -7.704, 16.902], [-10.112, -6.049, 16.954], [-10.366, -8.967, 16.751], [-10.738, -11.667, 16.953], [-10.895, -14.453, 16.916], [-12.356, -4.476, 16.891], [-12.641, -7.289, 16.958], [-12.903, -10.068, 16.889], [-13.27, -12.886, 16.867], [-14.888, -5.677, 16.948], [-15.185, -8.508, 16.92], [-15.474, -11.252, 16.877], [-6.917, -6.379, 19.174], [-9.17, -4.786, 19.174], [-9.452, -7.574, 19.174], [-9.733, -10.362, 19.174], [-10.015, -13.151, 19.174], [-11.423, -3.193, 19.174], [-11.705, -5.981, 19.174], [-11.986, -8.769, 19.174], [-12.268, -11.557, 19.174], [-13.958, -4.388, 19.174], [-14.24, -7.176, 19.174], [-14.521, -9.964, 19.174], [-8.794, -9.035, 21.44], [-11.048, -7.442, 21.44], [-11.329, -10.23, 21.44], [-11.611, -13.018, 21.44], [-8.513, -6.246, 21.44], [-13.301, -5.848, 21.44], [-13.582, -8.636, 21.44], [-13.864, -11.425, 21.44], [-10.766, -4.653, 21.44], [-9.076, -11.823, 21.44], [-16.117, -9.831, 21.44], [-13.019, -3.06, 21.44]]}, "structure_relaxed_by_DFT": {"cell_angstrom": [[-6.76, 4.78, 0.0], [-3.38, -9.559, 0.0], [0.0, 0.0, 26.94]], "elements": ["Ca", "Ca", "Ca", "Ca", "Ca", "O", "O", "O", "O", "O", "Ca", "Ca", "Ca", "Ca", "Ca", "O", "O", "O", "O", "O", "Ca", "Ca", "Ca", "Ca", "Ca", "O", "O", "O", "O", "O", "Ca", "Ca", "Ca", "Ca", "Ca", "O", "O", "O", "O", "O", "Ca", "Ca", "Ca", "Ca", "Ca", "O", "O", "O", "O", "O", "Pt", "Pt", "Pt", "Pt", "Pt", "Pt", "Pt", "Pt", "Pt", "Pt", "Pt", "Pt", "Pt", "Pt", "Pt", "Pt", "Pt", "Pt", "Pt", "Pt", "Pt", "Pt", "Pt", "Pt", "Pt", "Pt", "Pt", "Pt", "Pt", "Pt", "Pt", "Pt", "Pt", "Pt", "Pt", "Pt", "Pt", "Pt", "Pt", "Pt", "Pt", "Pt", "Pt", "Pt", "Pt", "Pt", "Pt", "Pt"], "positions_angstrom": [[-5.073, -2.389, 5.5], [-5.073, 2.391, 5.5], [-1.693, -2.389, 5.5], [-5.073, -7.169, 5.5], [-8.452, -2.389, 5.5], [-5.069, -4.781, 5.531], [-5.069, -0.001, 5.531], [-8.449, -0.001, 5.531], [-1.689, -0.001, 5.531], [-8.449, -4.781, 5.531], [-6.759, -4.781, 7.042], [-6.759, -0.002, 7.042], [-3.379, -4.781, 7.042], [-3.379, -0.002, 7.042], [-6.759, 4.778, 7.042], [-6.76, -2.39, 7.043], [-6.76, 2.39, 7.043], [-3.38, -2.39, 7.043], [-3.38, 2.39, 7.043], [-3.38, -7.17, 7.043], [-5.07, -2.39, 8.796], [-5.07, 2.39, 8.796], [-1.69, -2.39, 8.796], [-5.07, -7.17, 8.796], [-8.45, -2.39, 8.796], [-5.07, -4.78, 8.796], [-5.07, 0.0, 8.796], [-1.69, -4.78, 8.796], [-1.69, 0.0, 8.796], [-8.45, -4.78, 8.796], [-6.76, -4.781, 10.441], [-6.748, -0.002, 10.507], [-3.38, -4.802, 10.544], [-3.363, 0.021, 10.547], [-10.129, -4.781, 10.438], [-6.722, -2.376, 10.474], [-6.791, 2.372, 10.474], [-3.378, -2.391, 10.534], [-3.356, 2.359, 10.47], [-3.399, -7.139, 10.466], [-5.074, -2.397, 12.101], [-5.062, 2.517, 12.05], [-1.685, -2.396, 12.1], [-5.064, -7.163, 12.095], [-8.46, -2.517, 12.047], [-5.206, -4.794, 12.169], [-5.089, 0.115, 12.161], [-8.38, -0.129, 12.149], [-1.523, 0.008, 12.172], [-8.443, -4.782, 11.853], [-8.765, -9.05, 14.251], [-10.958, -7.328, 14.665], [-11.361, -10.024, 14.233], [-11.574, -13.012, 14.657], [-8.521, -6.123, 14.675], [-13.324, -5.808, 14.606], [-13.557, -8.513, 14.584], [-13.759, -11.378, 14.575], [-10.893, -4.559, 14.218], [-9.135, -11.76, 14.709], [-15.975, -9.767, 14.273], [-13.101, -2.985, 14.608], [-7.939, -7.72, 16.805], [-10.136, -6.042, 16.847], [-10.393, -8.956, 16.701], [-10.749, -11.655, 16.828], [-10.897, -14.468, 16.835], [-12.374, -4.475, 16.808], [-12.644, -7.279, 16.852], [-12.918, -10.057, 16.809], [-13.267, -12.911, 16.762], [-14.906, -5.678, 16.838], [-15.192, -8.501, 16.825], [-15.465, -11.244, 16.768], [-6.95, -6.378, 19.051], [-9.203, -4.784, 19.051], [-9.485, -7.573, 19.051], [-9.767, -10.361, 19.051], [-10.048, -13.149, 19.051], [-11.456, -3.191, 19.051], [-11.738, -5.98, 19.051], [-12.02, -8.768, 19.051], [-12.302, -11.556, 19.051], [-13.991, -4.386, 19.051], [-14.273, -7.174, 19.051], [-14.555, -9.963, 19.051], [-8.828, -9.033, 21.317], [-11.081, -7.44, 21.317], [-11.363, -10.228, 21.317], [-11.644, -13.016, 21.317], [-8.546, -6.245, 21.317], [-13.334, -5.847, 21.317], [-13.616, -8.635, 21.317], [-13.898, -11.423, 21.317], [-10.799, -4.652, 21.317], [-9.109, -11.821, 21.317], [-16.151, -9.83, 21.317], [-13.052, -3.059, 21.317]]}, "run_times": ["search of a film's placings with PET-MAD (98 atoms): 79 s on 16 vCPUs (AMD EPYC).", "r²SCAN+rVV10 relaxation of a slab, 5 runs (48 to 98 atoms): 27 to 449 s each on 16 vCPUs (AMD EPYC, Intel Xeon).", "r²SCAN+rVV10 levels of a slab (98 atoms): 83 s on 16 vCPUs (AMD EPYC)."]}